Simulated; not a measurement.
{"formula": "Ba3Y2UO9", "space_group": "P-3m1", "property": "band gap", "method": {"name": "HSE06, without phonons or spin–orbit coupling, but for the values that name the coupling", "program": "dft", "known_error": "In our three tests on gaps that end in an empty f level, HSE06 without spin–orbit coupling lay 0 to 1.1 eV above the measured optical gap."}, "notes": ["The change that spin–orbit coupling makes to the gap is from HSE06 made self-consistent with it."], "structure": {"cell": {"a": 6.169, "c": 7.576}, "sites": [["Ba", "1a", 0, 0, 0], ["Ba", "2d", "1/3", "2/3", 0.3023], ["Y", "2d", "1/3", "2/3", 0.8352], ["U", "1b", 0, 0, 0.5], ["O", "3e", 0.5, 0, 0], ["O", "6i", 0.1583, 0.8417, 0.6595]], "relaxed_in": "r²SCAN", "starting_structure": "a guess, made by putting other elements into another crystal's structure, and relaxing or resizing it with learned potentials"}, "values": {"band_gap_eV": 3.65, "gap_type": "indirect, but nearly direct", "valence_top_at": "A", "conduction_bottom_at": "H", "least_direct_gap_eV": 3.66, "least_direct_gap_at": "A", "band_gap_with_spin_orbit_eV": 3.55, "gap_type_with_spin_orbit": "direct, or nearly so", "least_direct_gap_with_spin_orbit_eV": 3.55}, "ground_state": {"method": "r²SCAN", "program": "dft", "energy_above_hull_meV_per_atom": 3, "band_gap_eV": 2.11, "band_gap_with_spin_orbit_eV": 1.97, "magnetic_order": "none"}, "run_times": {"this_property": ["HSE06 single point with band energies, 2 runs (15 atoms): 33 s (18 k-points, bands at 1 k-point) and 38 s (36 k-points, bands at 3 k-points) on 16 vCPUs.", "HSE06+SOC single point with band energies (15 atoms, 18 k-points, bands at 1 k-point): 4.0 min on 16 vCPUs (Intel Xeon).", "Together these used 82 vCPU-minutes."]}}